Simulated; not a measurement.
{"molecule": "CoCl2(tmeda)", "what": "The cross section and rate for the ionisation of dichloro(tetramethylethylenediamine)cobalt by electrons, with its polarisability, in the gas", "formula": "C6H16Cl2CoN2", "ligands": {"tmeda": "tetramethylethylenediamine"}, "about": "Each species is calculated as one molecule in vacuum, in its lowest form found. Molecules are chosen to fill series, and some have never been made.", "series": ["The ions of MCl2(tmeda), in the gas", "The ions of CoCl2L (L neutral), in the gas", "The ions of CoClₙ(tmeda), in the gas"], "method": {"structure": "The lowest form found of the neutral, a quartet, from starts that the learned potential OrbMol-v2 proposed. It was relaxed in ωB97X-D3(BJ), in PySCF.", "cross_section": "The binary-encounter-Bethe (BEB) model of Kim and Rudd (Phys. Rev. A 50, 3954), a formula with no fitted constant, on the binding and kinetic energies of Hartree–Fock orbitals from PySCF 2.15.1. Those are in def2-TZVP. The level with the largest share (55%) of the orbital that ωB97X-D3(BJ)'s ion lacks is moved to ωB97M-V's vertical ionisation energy, as is any that lies above that, and the others keep Hartree–Fock's energies, which are often too deep. The rates depend strongly on those levels, so they're rougher than the peak. It's the total over all the ions that a collision gives, but leaves out excitation followed by autoionisation. Orbitals of like energies are listed together. Atoms beyond Ne have that basis uncontracted, and SBKJC core potentials, after Huo and Kim (Chem. Phys. Lett. 319, 576). Ionisation from those cores is left out.", "on_G₀W₀'s_levels": "The same sum, on ωB97X-D3(BJ)'s orbitals in that basis, with their binding energies from PySCF's G₀W₀ (density-fitted, by analytic continuation), and with no level moved. Each estimates a band of the photoelectron spectrum, without spin–orbit coupling, though beyond about 20 eV a real band often breaks up into satellites. Levels that DFT puts deeper than 40 eV only keep DFT's energies, and are marked so. A level's make-up is Löwdin's, in the free atoms' orbitals. Each spin has levels of its own, which only roughly stand for the ion's multiplets.", "dipole_and_polarisability": "ωB97M-V without its VV10 term, in PySCF, with all electrons in x2c-TZVPPall and diffuse functions. The polarisability is the electronic part alone, from the dipole in small static fields."}, "checks_against_measurements": ["On 1 measured peak cross section of a transition metal's compound, BEB on Hartree–Fock's levels is off by 0.30 Å² (2.0%), but that is too few to judge. BEB on G₀W₀'s levels is off by 9.7%.", "The rates, and the cross sections away from the peak, aren't checked.", "On 23 measured first photoelectron bands of transition metals' compounds (mostly closed shells), G₀W₀ is off by a mean of 0.25 eV (2.6%) and at most 0.7 eV, which passes the limit of 5% that was set beforehand. Their deeper levels aren't checked.", "On 16 measured polarisabilities (of hydrides, halides, three metallocenes and OsO4), ωB97M-V is off by a mean of 0.31 Å³ (3.6%), which passes the limit of 6% that was set beforehand, as do its trends. It had no case like this one, so this counts as unchecked."], "vertical_ionisation_energy_eV": {"ωB97M-V": 8.23, "PBE0-D3(BJ)": 7.84, "r²SCAN-D4": 7.33, "B2GP-PLYP-D3(BJ)": 8.15}, "Hartree–Fock_orbitals_[binding_eV,kinetic_eV,electrons]": [[10.4, 41.1, 2], [10.5, 30.5, 2], [10.6, 23.1, 1], [10.7, 34.2, 2], [10.8, 22.4, 1], [11.3, 27.9, 1], [11.4, 33.3, 1], [11.6, 25.7, 1], [11.6, 49.0, 1], [11.8, 37.6, 1], [12.0, 43.8, 1], [13.0, 31.4, 2], [14.1, 45.0, 1], [14.2, 37.2, 2], [14.2, 72.0, 1], [14.6, 161.9, 2, "moved to the ionisation energy"], [14.8, 34.7, 4], [15.0, 30.9, 2], [15.4, 31.5, 2], [15.8, 37.2, 2], [16.1, 31.4, 3], [16.2, 41.2, 1], [17.2, 42.1, 1], [17.3, 31.7, 1], [17.3, 172.5, 2], [17.7, 72.8, 1], [17.8, 35.1, 1], [18.0, 86.4, 1], [18.1, 30.2, 1], [18.5, 93.5, 1], [18.6, 32.4, 1], [19.0, 112.0, 2], [19.1, 183.9, 1], [19.4, 28.4, 2], [19.6, 100.0, 1], [19.7, 71.4, 1], [22.3, 37.6, 1], [22.4, 43.4, 1], [23.7, 38.7, 2], [25.5, 38.6, 2], [26.7, 31.7, 2], [26.7, 36.4, 2], [27.1, 14.7, 1], [27.1, 21.3, 2], [27.2, 16.8, 1], [28.8, 38.5, 2], [34.5, 47.5, 2], [35.2, 44.8, 2], [76.4, 113.8, 3], [86.5, 116.2, 3], [120.4, 60.0, 1], [128.8, 60.9, 1], [307.0, 435.9, 12], [425.0, 601.9, 4]], "BEB_cross_section_Å²": {"10 eV": 0.106, "12 eV": 1.01, "15 eV": 3.6, "20 eV": 9.21, "30 eV": 18.0, "50 eV": 26.0, "70 eV": 28.0, "100 eV": 27.8, "200 eV": 22.7, "500 eV": 13.7, "1000 eV": 8.43}, "its_peak": {"eV": 80, "Å²": 28.2}, "BEB_rate_coefficient_for_Maxwellian_electrons_m³_per_s": {"kT = 2 eV": {"value": 6.1e-16, "with_the_methods'_highest_and_lowest_ionisation_energies": [6.1e-16, 7e-16]}, "kT = 3 eV": {"value": 5e-15, "with_the_methods'_highest_and_lowest_ionisation_energies": [5e-15, 5.4e-15]}, "kT = 5 eV": {"value": 3.4e-14, "with_the_methods'_highest_and_lowest_ionisation_energies": [3.4e-14, 3.5e-14]}, "kT = 10 eV": {"value": 1.8e-13, "with_the_methods'_highest_and_lowest_ionisation_energies": [1.8e-13, 1.8e-13]}}, "on_G₀W₀'s_levels": {"G₀W₀_levels_[binding_eV,kinetic_eV,electrons,make-up]": [[8.6, 101.6, 1, "64% Cl 3p, 35% Co 3d"], [9.1, 105.8, 1, "56% Cl 3p, 41% Co 3d"], [9.2, 75.6, 1, "64% Cl 3p"], [9.4, 75.9, 1, "46% Cl 3p, 27% N 2p"], [9.5, 53.0, 2, "88% Cl 3p"], [9.9, 24.8, 1, "96% Cl 3p"], [10.1, 23.2, 1, "97% Cl 3p"], [10.3, 82.5, 1, "47% Cl 3p, 32% Co 3d"], [10.4, 35.7, 1, "82% Cl 3p"], [10.4, 41.6, 2, "66% Cl 3p"], [10.5, 130.5, 1, "63% Co 3d, 34% Cl 3p"], [10.8, 32.0, 1, "91% Cl 3p"], [10.8, 49.5, 1, "57% N 2p, 21% H 1s"], [10.8, 87.9, 1, "35% Co 3d, 29% Cl 3p"], [11.6, 122.9, 1, "48% Co 3d"], [11.8, 182.6, 1, "84% Co 3d"], [11.9, 29.1, 1, "47% Cl 3p"], [11.9, 114.1, 1, "45% Co 3d, 20% Cl 3p"], [13.0, 134.5, 1, "55% Co 3d, 20% C 2p"], [13.2, 165.2, 1, "75% Co 3d"], [13.3, 37.9, 4, "55% C 2p, 29% H 1s"], [13.4, 114.3, 2, "44% Co 3d, 25% C 2p"], [13.7, 51.0, 1, "49% C 2p, 32% H 1s"], [13.8, 34.6, 2, "53% C 2p, 31% H 1s"], [14.0, 31.4, 2, "56% C 2p, 40% H 1s"], [14.4, 32.1, 1, "56% C 2p, 33% H 1s"], [14.4, 36.7, 1, "54% C 2p, 32% H 1s"], [14.9, 30.1, 2, "57% C 2p, 34% H 1s"], [14.9, 33.1, 2, "56% C 2p, 33% H 1s"], [15.2, 30.9, 2, "62% C 2p, 29% H 1s"], [16.0, 33.0, 1, "47% C 2p, 27% H 1s"], [16.1, 36.4, 1, "46% C 2p, 26% H 1s"], [16.5, 34.9, 3, "47% C 2p, 25% N 2p"], [16.6, 30.8, 1, "49% C 2p, 23% N 2p"], [17.1, 33.3, 2, "52% C 2p, 26% N 2p"], [17.7, 29.2, 4, "51% C 2p, 21% H 1s"], [20.1, 39.0, 2, "32% H 1s, 28% C 2p"], [21.2, 39.1, 2, "31% H 1s, 25% C 2p"], [22.6, 20.5, 1, "79% Cl 3s"], [22.6, 39.9, 2, "40% C 2s, 27% H 1s"], [22.7, 15.7, 2, "88% Cl 3s"], [22.8, 23.4, 1, "68% Cl 3s"], [23.6, 30.8, 2, "32% C 2s, 24% Cl 3s"], [23.7, 38.0, 2, "46% C 2s, 30% H 1s"], [25.2, 39.6, 2, "50% C 2s"], [29.5, 48.4, 2, "46% N 2s, 23% C 2s"], [30.0, 45.5, 2, "41% N 2s, 30% C 2s"], [67.2, 113.7, 3, "100% Co 3p", "DFT's"], [71.5, 115.4, 3, "100% Co 3p", "DFT's"], [105.4, 59.9, 1, "99% Co 3s", "DFT's"], [109.4, 60.5, 1, "99% Co 3s", "DFT's"], [281.0, 435.5, 12, "99% C 1s", "DFT's"], [393.9, 601.4, 4, "100% N 1s", "DFT's"]], "BEB_cross_section_Å²": {"10 eV": 0.206, "12 eV": 1.58, "15 eV": 4.56, "20 eV": 11.0, "30 eV": 20.9, "50 eV": 29.5, "70 eV": 31.7, "100 eV": 31.3, "200 eV": 25.6, "500 eV": 15.4, "1000 eV": 9.47}, "its_peak": {"eV": 79, "Å²": 31.8}, "BEB_rate_coefficient_for_Maxwellian_electrons_m³_per_s": {"kT = 2 eV": 8.2e-16, "kT = 3 eV": 6.4e-15, "kT = 5 eV": 4.1e-14, "kT = 10 eV": 2.1e-13}, "agreement": "Its first level, at 8.64 eV, is 5% above ωB97M-V's vertical ionisation energy. Its peak is 13% above that on Hartree–Fock's levels, and its rate at kT = 3 eV is 27% above theirs."}, "in_ωB97M-V": {"dipole_moment_D": 8.5, "mean_polarisability_Å³": 21.4}, "atoms_in_ωB97X-D3(BJ)_Å": "Co 0.000 0.000 0.000; Cl -1.979 0.826 -0.546; Cl 1.379 0.496 1.658; C -1.534 -2.578 0.075; N -0.147 -2.122 -0.115; C 0.728 -2.760 0.883; C 0.311 -2.400 -1.492; C 1.506 -1.529 -1.866; N 1.171 -0.092 -1.777; C 2.393 0.722 -1.659; C 0.386 0.352 -2.941; H -1.616 -3.670 -0.078; H -2.194 -2.046 -0.621; H -1.855 -2.332 1.097; H 0.701 -3.860 0.777; H 0.395 -2.475 1.888; H 1.759 -2.403 0.776; H 0.571 -3.468 -1.611; H -0.529 -2.192 -2.169; H 2.338 -1.719 -1.174; H 1.858 -1.787 -2.882; H 3.039 0.595 -2.547; H 2.937 0.438 -0.750; H 2.111 1.779 -1.566; H 0.103 1.403 -2.804; H 0.975 0.241 -3.871; H -0.544 -0.223 -3.020", "run_times": ["ωB97X-D3(BJ) relaxations of a neutral species, with its vibrations, and its single points in four functionals and with spin–orbit coupling, and its ions at that structure, its Hartree–Fock orbitals and its dipole in small fields, in PySCF (27 atoms): 4,243 s on 16 vCPUs (AMD EPYC).", "ωB97X-D3(BJ) single points of a neutral and its cation, with the neutral's Hartree–Fock orbitals and G0W0 levels, in PySCF (27 atoms): 856 s on 16 vCPUs (Intel Xeon)."]}